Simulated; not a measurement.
{"formula": "Zn3In2O6", "space_group": "P1", "property": "Bader charges", "method": {"name": "r²SCAN, with Bader's analysis of the density", "program": "our DFT code", "known_error": "In our tests on over 100 crystals, our DFT code's and VASP's mean charges of an element differed by 0.01 e in the median, and by about 0.3 e at most, in perchlorates, where our DFT code's match a calculation with all the electrons."}, "notes": ["Sites are numbered by element in the order of the structure's list, and are given only where an element's atoms differ by 0.05 e or more.", "A Bader charge is not an oxidation state: in a salt it's usually smaller, and in an alloy it also counts how the atoms share the space.", "Our own script averages the atoms' charges, and gives any maximum of the density on a bond between two like atoms of a non-metal or metalloid to those atoms.", "The remaining notes are on the crystal's structure and ground state.", "The gap of an oxide of Zn, Cd, In or tetravalent Sn in r²SCAN is often half the real one."], "structure": {"cell": {"a": 5.815, "b": 6.728, "c": 14.292, "alpha": 83.14, "beta": 85.94, "gamma": 89.96}, "sites": [["Zn", "1a", 0, 0, 0], ["Zn", "1a", 0, 0.5074, 0.0097], ["Zn", "1a", 0.2405, 0.366, 0.5783], ["Zn", "1a", 0.2418, 0.8645, 0.5753], ["Zn", "1a", 0.2988, 0.4602, 0.1977], ["Zn", "1a", 0.3011, 0.9633, 0.193], ["Zn", "1a", 0.4368, 0.6508, 0.3995], ["Zn", "1a", 0.4968, 0.758, 0.0076], ["Zn", "1a", 0.7368, 0.6126, 0.5806], ["Zn", "1a", 0.7387, 0.1156, 0.5758], ["Zn", "1a", 0.8066, 0.2059, 0.191], ["Zn", "1a", 0.939, 0.4152, 0.403], ["In", "1a", 0.3698, 0.0584, 0.7871], ["In", "1a", 0.3663, 0.5636, 0.791], ["In", "1a", 0.4384, 0.1762, 0.3792], ["In", "1a", 0.4996, 0.2548, 0.0094], ["In", "1a", 0.797, 0.7023, 0.1963], ["In", "1a", 0.8677, 0.8093, 0.7921], ["In", "1a", 0.8731, 0.3114, 0.788], ["In", "1a", 0.9386, 0.9044, 0.3837], ["O", "1a", 0.0244, 0.0425, 0.8622], ["O", "1a", 0.022, 0.5398, 0.8671], ["O", "1a", 0.2131, 0.8288, 0.7144], ["O", "1a", 0.2191, 0.3304, 0.7166], ["O", "1a", 0.2601, 0.4367, 0.3605], ["O", "1a", 0.291, 0.9052, 0.3694], ["O", "1a", 0.3144, 0.9924, 0.0445], ["O", "1a", 0.3264, 0.5044, 0.041], ["O", "1a", 0.4113, 0.1281, 0.5343], ["O", "1a", 0.415, 0.6226, 0.5405], ["O", "1a", 0.4499, 0.7112, 0.1987], ["O", "1a", 0.4694, 0.205, 0.2143], ["O", "1a", 0.5206, 0.7943, 0.866], ["O", "1a", 0.5248, 0.29, 0.8626], ["O", "1a", 0.714, 0.5799, 0.7184], ["O", "1a", 0.7157, 0.0783, 0.7147], ["O", "1a", 0.7637, 0.6506, 0.3582], ["O", "1a", 0.7893, 0.181, 0.37], ["O", "1a", 0.8251, 0.751, 0.0414], ["O", "1a", 0.8387, 0.2378, 0.0424], ["O", "1a", 0.9129, 0.3756, 0.5431], ["O", "1a", 0.9108, 0.8715, 0.5357], ["O", "1a", 0.9681, 0.9569, 0.2243], ["O", "1a", 0.9742, 0.446, 0.1916]], "relaxed_in": "r²SCAN", "starting_structure": "a calculated one from the Materials Project"}, "values": {"mean_charges_e": {"Zn": 1.3, "In": 1.92, "O": -1.29}, "charges_of_unlike_sites_e": {"In1": 1.95, "In2": 1.94, "In3": 1.89, "In4": 1.85, "In5": 1.91, "In6": 1.94, "In7": 1.95, "In8": 1.9}, "mean_basin_volumes_Å3": {"Zn": 10.5, "In": 12.7, "O": 13.6}}, "ground_state": {"method": "r²SCAN", "program": "our DFT code", "energy_above_hull_meV_per_atom": 42, "magnetic_order": "none"}, "run_times": {"this_property": ["Our DFT code, r²SCAN single point with Bader charges (44 atoms, 80 k-points): 75 s on 16 vCPUs (AMD EPYC)."]}}